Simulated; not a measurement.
{"formula": "BAs", "crystal": "BAs", "space_group": "F-43m", "property": "how much a point defect lowers the lattice thermal conductivity", "of": {"defect": "P on B's site", "site": "4a (0, 0, 0)", "charge": 1, "unpaired_electrons": 1, "guest's_distance_from_that_site_in_r²SCAN_Å": 0.0, "masses_amu": {"P": 31.0, "B": 10.8}, "1e20_per_cm3_as_percent_of_the_atoms": 0.14}, "series": ["Defects on B's site in BAs, at a charge of +1, as scatterers of heat", "P on B's site in BAs, at each charge, as a scatterer of heat", "P on B's site in different crystals, at a charge of +1, as a scatterer of heat"], "method": {"programs": "VASP 6.6.1 for the forces, phono3py 4.13 for three-phonon scattering and the Boltzmann equation, FourPhonon 1.3 for four-phonon scattering, and our own scripts for the sum over the three lowest branches, isotope scattering (by Tamura's formula), relaxations, force constants and T-matrix", "steps": ["The defect's spin and starting structure were taken from a separate search of ours in VASP, among several structures. By that search's energies in r²SCAN, set against HSE06's band edges, this is its stable charge for Fermi levels from 0.9 to 1.36 eV above the valence-band top, in a gap of 1.83 eV.", "It was relaxed in r²SCAN in supercells of 64 and 216 sites, and from r²SCAN's structure in HSE06 and in PBEsol in 64, each at that method's own lattice constants, in a uniform background charge, with its spin held. Since one k-point can distort a defect in the small supercell, r²SCAN relaxed it there with 4 symmetric ones, and the force that one alone then leaves was taken out of the other two methods' relaxations. Its distances and stretching constants are given for the large supercell in r²SCAN, and for the small one in the other two. ", "In each of those, force constants were calculated for the guest and its first neighbours, and for any far-moved or spin-bearing atoms and their neighbours, by moves of ±0.02 Å, with symmetry used for equivalent atoms. In r²SCAN's small supercell that was done for the nearest 17 atoms, out to about the second neighbours, and every method takes the outer ones' part from there. HSE06 and PBEsol take the change from the small supercell to the large one from r²SCAN. Further out, to about 9 Å, the change in the force constants comes from the defect's strain and the pure crystal's third-order constants.", "Each phonon's rate of scattering is the T-matrix's, which holds to all orders for one defect in an endless crystal (after Mingo and others, 2010). It's averaged over the defect's orientations, multiplied by the concentration, and added to the phonon's other rates. A rate that is given for a frequency is a weighted mean over the phonons within about 12% of it, each scaled to it as the fourth power (or within about 20% and as the square, for the pure crystal's). So near a sharp resonance it can be far from the rate at that very frequency. Mass and bonds interfere, so their separate parts don't add up to the whole. A resonance here is a frequency at which one scattering channel's phase shift rises through an odd multiple of π/2, where that channel scatters as strongly as it can. It may be sharp or very broad, and is counted only if the shift goes on by at least 0.1π before it falls back. The shifts are found with the crystal's spectrum smoothed over about 0.2% of its highest frequency, so a resonance that needs a sharper feature of that spectrum, such as a flat band's edge, isn't counted. In 200 tests on coarser grids of frequencies and wavevectors, 96% gave the same result within 3%. In the others the lowest resonance moved by up to 60%, or was found on only one grid.", "The pure crystal was relaxed in each method, at 0 K and with no thermal expansion. HSE06's was relaxed in r²SCAN with the hybrid's change in the forces and stress added, as found in a supercell of 64 atoms.", "Its harmonic force constants come from moving each atom by ±0.02 Å, in r²SCAN in a supercell of 216 atoms. HSE06's and PBEsol's are those, plus the method's own difference from r²SCAN in 64 atoms. Each supercell has one k-point, away from Γ, and a cutoff of 420 eV. The dipoles' long-range part has VASP's Born charges in PBEsol, and the electronic permittivity in r²SCAN from our DFT code.", "Its third- and fourth-order constants were fitted to the forces in small, randomly shaken supercells, in r²SCAN and in PBEsol. HSE06 has no fit of its own. It takes r²SCAN's, with the third order multiplied by 1.04, the ratio of the two methods' cubic forces in one shaken supercell.", "The conductivity is the lattice's alone, with three-phonon, four-phonon and natural isotope scattering, and is a mean over directions unless one is named. Relaxation times were summed over a mesh of 29,791 wavevectors, except in the three lowest branches, which our own script summed over 6,000 distinct ones that crowd towards Γ. There the three- and four-phonon rates are interpolated, with the three-phonon ones near Γ calculated on meshes two and four times as fine. For longer waves than were calculated, both are taken to fall as the square of the frequency. What the full solution of the Boltzmann equation adds to the relaxation times' result was taken from a mesh of 9,261 wavevectors, and the tunnelling between branches was added."], "known_error": "This method missed our pass mark against measurements at 300 K. For 11 impurities that give few free carriers, r²SCAN's added thermal resistivity is typically off by a factor of 1.6, either way, where the mark was 1.5. The worst three are off by 2.5 to 3, and the conductivity itself typically by 22%. Of 21 pairs of their samples that differ clearly, 15 are in the right order. A twelfth impurity gave no result. It's much worse for dopants that give free carriers. For five in Si, 3C-SiC and GaN, the measured added resistivity is typically four times r²SCAN's, and can be far more, probably because the carriers' own scattering is left out. So these values aren't those of a crystal with that many free carriers. The change in the force constants is cut off beyond the nearest atoms, in every method alike. Against r²SCAN's own forces for a frozen sound wave, on ten dopants, that put the bonds' part of the scattering off by about 10% in the middle of the acoustic band, and by a typical factor of 1.5 (2.7 at worst) at the lowest frequencies tested, either way. Against published calculations of 12 defects, r²SCAN's added resistivity is within 40% for nine. For three shallow dopants it's about two to four times smaller than theirs, which we haven't explained."}, "results": {"r²SCAN": {"mean_conductivity_at_300_K_without_free_carriers_W_per_m_K": {"pure": 1450, "1e17 per cm³": 1410, "1e18 per cm³": 1190, "1e19 per cm³": 517, "1e20 per cm³": 110, "1e21 per cm³": 21.1}, "defects_per_cm3_that_lower_it_by": {"a tenth": 5.1e+17, "half": 5.2e+18}, "with_1e20_defects_per_cm3": {"fall_at_300_K_percent": 92, "added_thermal_resistivity_at_300_K_m_K_per_kW": 8.4, "conductivity_at_300_K_with_part_of_the_scattering_W_per_m_K": {"the change of mass alone": 740, "the change of the bonds alone": 114}, "other_conductivities_W_per_m_K": {"at 200 K": {"pure": 2620, "with_defects": 124}, "at 400 K": {"pure": 882, "with_defects": 101}, "at 600 K": {"pure": 435, "with_defects": 86.0}, "with boundaries that limit free paths to 20 nm, at 300 K": {"pure": 24.7, "with_defects": 18.1}, "with boundaries that limit free paths to 100 nm, at 300 K": {"pure": 111, "with_defects": 44.8}, "with boundaries that limit free paths to 1000 nm, at 300 K": {"pure": 617, "with_defects": 76.3}}, "below_which_half_of_the_heat_is_carried_by_relaxation_times_at_300_K": {"frequency_THz": {"pure": 5.7}, "free_path_nm": {"pure": 870}}, "mean_scattering_rates_of_phonons_at_300_K_per_ns": {"1.5 THz": {"by_the_defects": 11, "by_their_mass_alone": 0.017, "by_their_bonds_alone": 10, "in_the_pure_crystal": 3.8}, "2 THz": {"by_the_defects": 180, "by_their_mass_alone": 0.057, "by_their_bonds_alone": 140, "in_the_pure_crystal": 7.9}, "3 THz": {"by_the_defects": 94, "by_their_mass_alone": 0.37, "by_their_bonds_alone": 110, "in_the_pure_crystal": 8.1}, "4 THz": {"by_the_defects": 62, "by_their_mass_alone": 2.0, "by_their_bonds_alone": 61, "in_the_pure_crystal": 4.7}, "6 THz": {"by_the_defects": 55, "by_their_mass_alone": 4.2, "by_their_bonds_alone": 54, "in_the_pure_crystal": 3.8}, "8 THz": {"by_the_defects": 56, "by_their_mass_alone": 1.1, "by_their_bonds_alone": 55, "in_the_pure_crystal": 9.2}}}, "lowest_resonance": {"frequency_THz": 2.3}, "the_guest's_neighbours": [{"to": "4 As", "distance_Å": 2.33, "stretching_constant_eV_per_Å2": 6.6}], "B's_neighbours_in_the_pure_crystal": [{"to": "4 As", "distance_Å": 2.07, "stretching_constant_eV_per_Å2": 8.2}], "principal_stiffnesses_against_moving_that_atom_alone_eV_per_Å2": {"P": [14.8, 14.8, 14.8], "B in the pure crystal": [16.8, 16.8, 16.8]}}, "HSE06": {"mean_conductivity_at_300_K_without_free_carriers_W_per_m_K": {"pure": 1620, "1e17 per cm³": 1580, "1e18 per cm³": 1310, "1e19 per cm³": 551, "1e20 per cm³": 114, "1e21 per cm³": 21.7}, "defects_per_cm3_that_lower_it_by": {"a tenth": 4.7e+17, "half": 4.8e+18}, "with_1e20_defects_per_cm3": {"fall_at_300_K_percent": 93, "added_thermal_resistivity_at_300_K_m_K_per_kW": 8.2, "conductivity_at_300_K_with_part_of_the_scattering_W_per_m_K": {"the change of mass alone": 796, "the change of the bonds alone": 118}, "other_conductivities_W_per_m_K": {"at 200 K": {"pure": 2810, "with_defects": 128}, "at 400 K": {"pure": 1010, "with_defects": 105}, "at 600 K": {"pure": 505, "with_defects": 90.6}, "with boundaries that limit free paths to 20 nm, at 300 K": {"pure": 25.3, "with_defects": 18.6}, "with boundaries that limit free paths to 100 nm, at 300 K": {"pure": 114, "with_defects": 46.4}, "with boundaries that limit free paths to 1000 nm, at 300 K": {"pure": 657, "with_defects": 79.4}}, "below_which_half_of_the_heat_is_carried_by_relaxation_times_at_300_K": {"frequency_THz": {"pure": 5.8}, "free_path_nm": {"pure": 960}}, "mean_scattering_rates_of_phonons_at_300_K_per_ns": {"1.5 THz": {"by_the_defects": 12, "by_their_mass_alone": 0.016, "by_their_bonds_alone": 11, "in_the_pure_crystal": 3.2}, "2 THz": {"by_the_defects": 210, "by_their_mass_alone": 0.054, "by_their_bonds_alone": 160, "in_the_pure_crystal": 6.8}, "3 THz": {"by_the_defects": 86, "by_their_mass_alone": 0.35, "by_their_bonds_alone": 100, "in_the_pure_crystal": 7.6}, "4 THz": {"by_the_defects": 60, "by_their_mass_alone": 1.9, "by_their_bonds_alone": 59, "in_the_pure_crystal": 4.7}, "6 THz": {"by_the_defects": 57, "by_their_mass_alone": 4.4, "by_their_bonds_alone": 55, "in_the_pure_crystal": 3.5}, "8 THz": {"by_the_defects": 56, "by_their_mass_alone": 1.2, "by_their_bonds_alone": 55, "in_the_pure_crystal": 8.4}}}, "lowest_resonance": {"frequency_THz": 2.3}, "the_guest's_neighbours": [{"to": "4 As", "distance_Å": 2.31, "stretching_constant_eV_per_Å2": 7.5}], "B's_neighbours_in_the_pure_crystal": [{"to": "4 As", "distance_Å": 2.06, "stretching_constant_eV_per_Å2": 8.9}], "principal_stiffnesses_against_moving_that_atom_alone_eV_per_Å2": {"P": [15.9, 15.9, 15.9], "B in the pure crystal": [17.8, 17.8, 17.8]}}, "PBEsol": {"mean_conductivity_at_300_K_without_free_carriers_W_per_m_K": {"pure": 1250, "1e17 per cm³": 1230, "1e18 per cm³": 1070, "1e19 per cm³": 517, "1e20 per cm³": 120, "1e21 per cm³": 24.1}, "defects_per_cm3_that_lower_it_by": {"a tenth": 6.6e+17, "half": 6.8e+18}, "with_1e20_defects_per_cm3": {"fall_at_300_K_percent": 90, "added_thermal_resistivity_at_300_K_m_K_per_kW": 7.5, "conductivity_at_300_K_with_part_of_the_scattering_W_per_m_K": {"the change of mass alone": 688, "the change of the bonds alone": 123}, "other_conductivities_W_per_m_K": {"at 200 K": {"pure": 2250, "with_defects": 138}, "at 400 K": {"pure": 770, "with_defects": 108}, "at 600 K": {"pure": 382, "with_defects": 89.8}, "with boundaries that limit free paths to 20 nm, at 300 K": {"pure": 24.3, "with_defects": 18.1}, "with boundaries that limit free paths to 100 nm, at 300 K": {"pure": 108, "with_defects": 46.2}, "with boundaries that limit free paths to 1000 nm, at 300 K": {"pure": 569, "with_defects": 81.6}}, "below_which_half_of_the_heat_is_carried_by_relaxation_times_at_300_K": {"frequency_THz": {"pure": 5.4}, "free_path_nm": {"pure": 840}}, "mean_scattering_rates_of_phonons_at_300_K_per_ns": {"1.5 THz": {"by_the_defects": 9.1, "by_their_mass_alone": 0.019, "by_their_bonds_alone": 8.3, "in_the_pure_crystal": 3.5}, "2 THz": {"by_the_defects": 160, "by_their_mass_alone": 0.064, "by_their_bonds_alone": 120, "in_the_pure_crystal": 7.3}, "3 THz": {"by_the_defects": 73, "by_their_mass_alone": 0.44, "by_their_bonds_alone": 88, "in_the_pure_crystal": 6.9}, "4 THz": {"by_the_defects": 64, "by_their_mass_alone": 2.7, "by_their_bonds_alone": 63, "in_the_pure_crystal": 4.9}, "6 THz": {"by_the_defects": 50, "by_their_mass_alone": 3.4, "by_their_bonds_alone": 49, "in_the_pure_crystal": 4.0}, "8 THz": {"by_the_defects": 43, "by_their_mass_alone": 0.86, "by_their_bonds_alone": 42, "in_the_pure_crystal": 11}}}, "lowest_resonance": {"frequency_THz": 2.3}, "the_guest's_neighbours": [{"to": "4 As", "distance_Å": 2.32, "stretching_constant_eV_per_Å2": 7.5}], "B's_neighbours_in_the_pure_crystal": [{"to": "4 As", "distance_Å": 2.07, "stretching_constant_eV_per_Å2": 8.4}], "principal_stiffnesses_against_moving_that_atom_alone_eV_per_Å2": {"P": [14.9, 14.9, 14.9], "B in the pure crystal": [16.6, 16.6, 16.6]}}}, "agreement": "At 300 K, 1e20 of these defects per cm³ lower the mean conductivity by 92% in r²SCAN, 93% in HSE06 and 90% in PBEsol. So the methods agree closely on the added resistivity, whose largest value is 1.11 times the smallest. Beside that of the B that it replaces, the guest's mean stiffness is 12% lower in r²SCAN, 11% lower in HSE06 and 11% lower in PBEsol. In every method the change of the bonds alone scatters more than that of mass. The lowest resonance is at 2.3 THz in r²SCAN, 2.3 THz in HSE06 and 2.3 THz in PBEsol.", "structure": {"host": {"cell_in_Å": {"r²SCAN": {"a": 4.787}, "HSE06": {"a": 4.768}, "PBEsol": {"a": 4.778}}, "sites_in_r²SCAN": [["B", "4a", 0.0, 0.0, 0.0], ["As", "4c", 0.25, 0.25, 0.25]], "starting_structure": "a measured one from the Crystallography Open Database"}, "the_guest's_place_in_r²SCAN_as_fractions_of_the_cell": [0.0, 0.0, 0.0], "nearby_atoms_in_r²SCAN_in_Å_from_the_guest_with_x_along_a_and_y_in_the_plane_of_a_and_b": [["P", 0.0, 0.0, 0.0], ["As", 1.34, 1.34, 1.34], ["As", -1.34, -1.34, 1.34], ["As", -1.34, 1.34, -1.34], ["As", 1.34, -1.34, -1.34], ["B", 2.43, 2.43, -0.01], ["B", -2.43, -2.43, -0.01], ["B", -2.43, -0.01, -2.43], ["B", 0.01, 2.43, -2.43], ["B", 2.43, -0.01, 2.43], ["B", 0.01, -2.43, 2.43], ["B", 2.43, -2.43, 0.01], ["B", -0.01, -2.43, -2.43], ["B", 2.43, 0.01, -2.43], ["B", -2.43, 2.43, 0.01], ["B", -2.43, 0.01, 2.43], ["B", -0.01, 2.43, 2.43]]}, "notes": {"on all the methods": ["These values are for this defect alone, spread at random, with no clusters or precipitates. The higher concentrations may be far more than the crystal can dissolve.", "A charged defect comes with free carriers or with other defects that balance its charge, and their own scattering is left out, as is any heat that carriers conduct. For a shallow dopant, the free carriers can scatter more than the dopant does.", "Scattering by the defect's spin, or by its hopping between equivalent distortions, is left out.", "Spin–orbit coupling is left out.", "In r²SCAN, the added resistivity at 1e20 per cm³ changes by 5.1% without the finest mesh of wavevectors, by relaxation times, and by 1.6% if the second neighbours' own force constants come from the strain alone.", "The pure crystal's own force constants and scattering rates were calculated once beforehand, in 80 core-hours, which the runs below leave out.", "VASP prints its BRMIX warning once in a charged cell's first, rough run, since that starts from neutral atoms' density. That one is harmless."], "on r²SCAN": ["Force constants that should be equal differ from their mean by up to 0.68 eV/Å², or 3.7% of a host atom's stiffness, so they are rough.", "Left free, it lost some of the symmetry of r²SCAN's structure in the small supercell, but gained only 20 meV by that. The single k-point lacks that symmetry too and is the likely cause, so it was relaxed again with the symmetry held, and that is the structure used."], "on HSE06": ["Force constants that should be equal differ from their mean by up to 1.18 eV/Å², or 6% of a host atom's stiffness, so they are rough.", "Left free, it lost some of the symmetry of r²SCAN's structure in the small supercell, but gained under 1 meV by that. The single k-point lacks that symmetry too and is the likely cause, so it was relaxed again with the symmetry held, and that is the structure used."], "on PBEsol": ["Force constants that should be equal differ from their mean by up to 0.74 eV/Å², or 4.1% of a host atom's stiffness, so they are rough.", "Left free, it lost some of the symmetry of r²SCAN's structure in the small supercell, but gained only 6 meV by that. The single k-point lacks that symmetry too and is the likely cause, so it was relaxed again with the symmetry held, and that is the structure used."]}, "run_times": ["r²SCAN relaxation in VASP, 3 runs (64 to 216 atoms): 373 to 1,539 s each on 32 vCPUs (AMD EPYC, Intel Xeon).", "r²SCAN relaxation in VASP (64 atoms): 96 s on 16 vCPUs (AMD EPYC).", "r²SCAN force constants in VASP, 3 runs (64 atoms): 732 to 1,401 s each on 16 vCPUs (AMD EPYC, Intel Xeon).", "the change in the force constants, and the supercell's stability, 16 runs: 1 to 3 s each on 4 vCPUs (AMD EPYC, Intel Xeon).", "r²SCAN force constants in VASP, 5 runs (216 atoms): 1,211 to 1,906 s each on 32 vCPUs (AMD EPYC, Intel Xeon).", "the change in the force constants, matched between the supercells, 3 runs: 2 to 3 s each on 4 vCPUs (AMD EPYC).", "the T-matrix, and the Boltzmann equation in phono3py, 3 runs: 351 to 690 s each on 16 vCPUs (AMD EPYC, Intel Xeon).", "the scattering's phase shifts, for any resonances, 3 runs: 106 to 157 s each on 16 vCPUs (AMD EPYC, Intel Xeon).", "HSE06 relaxation in VASP, 2 runs (64 atoms): 317 to 411 s each on 16 vCPUs (Intel Xeon).", "HSE06 single point, with the orbitals' phases, in VASP (64 atoms): 238 s on 16 vCPUs (Intel Xeon).", "HSE06 force constants in VASP, 3 runs (64 atoms): 700 to 2,052 s each on 16 vCPUs (AMD EPYC, Intel Xeon).", "PBEsol relaxation in VASP, 2 runs (64 atoms): 80 to 121 s each on 16 vCPUs (AMD EPYC).", "PBEsol force constants in VASP, 2 runs (64 atoms): 199 to 369 s each on 16 vCPUs (AMD EPYC)."]}